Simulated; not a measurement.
{"case": "Sb in place of Si at the interface of TiC(111) on 4H-SiC(000-1)", "method": "The results below are calculated by density functional theory, and not measured. Each follows the name of its functional. The learned potential PET-MAD relaxed 78 starting structures. From its lowest and displacements of the best, r²SCAN in our DFT code (PAW, 500 eV, Gaussian smearing of 0.1 eV) relaxed 14 to 0.02 eV/Å on a shifted 4×4 k-mesh, and gave the listed sites' values on 8×8. The slab has a dipole correction. Its two ends are held, at the distance that PET-MAD's relaxation or else the clean cell gave, unless r²SCAN's stress across it was over 0.3 GPa and so reset that. HSE06, also in our DFT code, ran on the whole cell at r²SCAN's structures. Its value is its difference from r²SCAN on 5×5, added to r²SCAN's. Taking that on 4×4 instead moves the energies and shifts that are given by up to 0.04 eV. For 3 of HSE06's sites our DFT code warned that a state with a gap or unpaired electrons might lie lower, which wasn't pursued. Band edges are the bulk crystal's in the same functional, placed in the cell by the potential at its atoms. For the lower density, only each region's lowest site, and any undistorted rival of a distorted one, were relaxed again by r²SCAN in a wider cell, with spin where they had it and values on 3×3. The meshes leave a change of under about 0.03 eV between the densities unresolved. A site has spin only where a moment is given. Nothing has spin–orbit coupling.", "check_against_measurements": "Too few measurements were found to check this method on compounds: r²SCAN missed 5 measured shifts of the barrier, all but one by hydrogen at an unknown density, by 0.06 eV (root mean square), against 0.14 eV for guessing no change. At contacts on Si and Ge the same method failed its checks of both segregation energies and shifts. No measurement tested a segregation or partition energy at a contact on a compound, which site is lowest, the barriers themselves, or any value in HSE06 or at the lower density.", "numerical_checks": "In 24 cases at contacts, r²SCAN single points in VASP came within 0.08 eV of our DFT code's for one segregation energy each and any shift, and a finer k-mesh moved those by up to 0.04 eV. A longer search found no lower site for that energy but for a form of Se in Si that only a dense sheet can take. A slab thinner by a fifth moved four dopants' energies at one contact by up to 0.07 eV from the semiconductor's interior and 0.13 eV from the metal's.", "limits": "This is one ordered interface at 0 K, with one dopant atom in each cell. It has no steps, dislocations, vacancies, clusters or second phases, which can dominate a real sample, and nothing tests whether so much of the dopant would dissolve.", "interface": "Calculated figures here are r²SCAN's, unless another method is named. TiC (rock salt, space group Fm-3m, with a = 4.33 Å before straining) is laid with its (111) face on 4H-SiC(000-1), and its [−1 0 1] direction along the semiconductor's [1 1 −2 0]. The semiconductor has r²SCAN's own lattice, and the contact is strained to fit it, by +0.6% both along that direction and across it. That leaves it under a mean tension of 2.2 GPa, which a relaxed film lacks. That stress lowers a dopant's energy inside the contact by about 0.07 eV for each 5 Å³ that it adds, and does the opposite for one that shrinks the crystal. This orientation was picked because it fits a small cell, and needn't be the one in which a real film grows. The 4H-SiC ends in a plane of 4 C. The next plane has 4 Ti, and the one over it 4 C. The bonds from the semiconductor to the contact, up to 1.2 times the sum of the covalent radii, are 12 C–Ti of 2.45 Å and 12 Si–Ti of 2.94 Å. The slab has 23 Å of the semiconductor under 16 Å of the contact. The contact's far face is held on the strained crystal's sites, and is bare. Hydrogen closes every bond of the semiconductor's far face. A thick or doped crystal would screen the semiconductor's polarisation, but this slab doesn't, so an electron's energy rises by 0.025 eV for each Å of depth. The learned potential PET-MAD searched over where the contact begins and how the two lie, and r²SCAN relaxed 3 of its lowest structures. The lowest of those was taken, with chemical potentials in the middle of their range. Short anneals with that potential then found no lower arrangement of the same atoms. The search may have missed a lower structure, and kept only abrupt ones, so any mixing or further reaction of the two crystals is left out. The structure wasn't compared with a measured one.", "definitions": "The segregation energy is that of the cell with Sb on the lowest site found at the interface, less that with it on the lowest found in one side's interior, both in place of Si. It is negative where the dopant prefers the interface, which reaches from about 4.2 Å under the boundary to 3.9 Å over it. The boundary is the height at which 4H-SiC, below, meets TiC. The energies in sites count from that lowest site at the interface. Every cell is neutral and has one dopant, so in an interior too the dopants form a sheet. Its carriers can pass to the other side, 1 to 2 nm away, so that reference isn't a bulk crystal's at a set Fermi level. The shift is the doped cell's barrier for electrons less the clean cell's, from the electrostatic potential at the deep atoms of each side, so that it includes any band bending in the first 1 to 2 nm. The barrier for holes changes by as much the other way. A barrier lies between the Fermi level and a band edge of bulk 4H-SiC, and is negative where the Fermi level is in that band. Sb was also tried in place of Ti, with DFT only where the potential put that near the lowest. Sites that replace different atoms are compared at the chemical potentials that the crystals SiC and TiC set. It wasn't tried in place of C or as an interstitial, where it may lie lower.", "warnings": ["Some of these results are doubtful; see the notes after them."], "dopant_density_in_1e14_per_cm2": 3.05, "segregation_energy_eV": {"from the interior of 4H-SiC": {"r2SCAN": -0.2, "HSE06": -0.14}}, "electron_barrier_shift_eV": {"r2SCAN": -0.72, "HSE06": -0.71}, "lowest_site_at_the_interface": {"relaxed_in": "r2SCAN", "place": "the fourth atomic layer of 4H-SiC", "sort": "in place of Si", "height_over_the_boundary_A": -4.0, "neighbours": "4 C at 2.03 to 2.07 Å", "replaces_atom": 53}, "barriers_eV": {"r2SCAN": {"clean": {"for electrons": 0.42, "for holes": 2.18}, "doped": {"for electrons": -0.3, "for holes": 2.9}}, "HSE06": {"clean": {"for electrons": 0.42, "for holes": 2.72}, "doped": {"for electrons": -0.29, "for holes": 3.43}}}, "at_a_lower_density_in_r2SCAN": {"dopant_density_in_1e14_per_cm2": 0.76, "segregation_energy_eV": {"from the interior of 4H-SiC": -0.23}, "electron_barrier_shift_eV": -0.45, "neighbours_at_the_interface": "4 C at 2.05 to 2.07 Å"}, "sites": [{"relaxed_in": "r2SCAN", "place": "the interior of 4H-SiC", "sort": "in place of Si", "height_over_the_boundary_A": -14.1, "neighbours": "4 C at 2.04 to 2.06 Å", "replaces_atom": 38, "counts_as_the_interface": false, "energy_eV": {"r2SCAN": 0.21}, "raises_the_upper_ends_levels_against_the_lowers_by_eV": {"r2SCAN": 1.01}}, {"relaxed_in": "r2SCAN", "place": "the interior of 4H-SiC", "sort": "in place of Si", "height_over_the_boundary_A": -11.6, "neighbours": "4 C at 2.04 to 2.07 Å", "replaces_atom": 49, "counts_as_the_interface": false, "energy_eV": {"r2SCAN": 0.2, "HSE06": 0.14}, "raises_the_upper_ends_levels_against_the_lowers_by_eV": {"r2SCAN": 0.96}}, {"relaxed_in": "r2SCAN", "place": "the sixth atomic layer of 4H-SiC", "sort": "in place of Si", "height_over_the_boundary_A": -6.6, "neighbours": "4 C at 2.04 to 2.07 Å", "replaces_atom": 45, "counts_as_the_interface": false, "energy_eV": {"r2SCAN": 0.12}, "raises_the_upper_ends_levels_against_the_lowers_by_eV": {"r2SCAN": 0.8}}, {"relaxed_in": "r2SCAN", "place": "the fourth atomic layer of 4H-SiC", "sort": "in place of Si", "height_over_the_boundary_A": -4.0, "neighbours": "4 C at 2.03 to 2.07 Å", "replaces_atom": 53, "counts_as_the_interface": true, "energy_eV": {"r2SCAN": 0.0, "HSE06": 0.0}, "electron_barrier_shift_eV": {"r2SCAN": -0.72, "HSE06": -0.71}}, {"relaxed_in": "r2SCAN", "place": "the second atomic layer of 4H-SiC", "sort": "in place of Si", "height_over_the_boundary_A": -1.5, "neighbours": "4 C at 2.05 to 2.11 Å, 6 Si at 3.08 Å and 3 Ti at 3.12 Å", "replaces_atom": 51, "counts_as_the_interface": true, "energy_eV": {"r2SCAN": 0.01, "HSE06": 0.05}, "electron_barrier_shift_eV": {"r2SCAN": -0.6, "HSE06": -0.59}}], "change_in_an_electrons_potential_energy": {"about": "In r²SCAN, with the dopant on that lowest site: the median over the other atoms in slices of 4 Å, against the deep atoms of 4H-SiC.", "height_over_the_boundary_A": [-24, -22, -18, -15, -10, -6, -2, 2, 6, 10, 14, 17], "eV": [0.01, 0.0, 0.0, -0.01, -0.05, -0.16, 0.41, 0.75, 0.74, 0.72, 0.72, 0.71]}, "structures": {"about": "Cartesian positions in Å, both relaxed in r²SCAN. The doped one has the lowest site at the interface, and began from PET-MAD's relaxed structure. Atoms count from 1.", "cell": [[6.1552, 0.0, 0.0], [3.0776, 5.3306, 0.0], [0.0, 0.0, 55.5442]], "boundary_z": 32.15, "held_atoms": [6, 7, 14, 15, 22, 23, 30, 31, 33, 34, 35, 36, 118, 119, 125, 126, 132, 133, 139, 140], "clean": ["Si 9.221 5.322 15.537", "C 9.221 5.321 13.645", "Si 4.604 0.879 13.018", "C 4.604 0.879 11.133", "Si 3.065 1.767 10.498", "C 3.064 1.767 8.605", "Si 4.603 0.878 7.989", "C 4.605 0.880 16.171", "Si 7.683 2.657 15.537", "C 7.682 2.656 13.645", "Si 6.143 3.545 13.018", "C 6.142 3.544 11.133", "Si 4.604 4.432 10.498", "C 4.603 4.432 8.604", "Si 6.142 3.543 7.989", "C 6.144 3.545 16.171", "Si 6.144 5.322 15.537", "C 6.143 5.321 13.645", "Si 1.527 0.879 13.018", "C 1.526 0.879 11.133", "Si 6.142 1.767 10.498", "C 6.142 1.767 8.605", "Si 1.525 0.878 7.989", "C 1.528 0.880 16.171", "Si 4.605 2.657 15.537", "C 4.604 2.656 13.645", "Si 3.065 3.545 13.018", "C 3.065 3.544 11.133", "Si 7.681 4.432 10.498", "C 7.681 4.432 8.604", "Si 3.064 3.543 7.989", "C 3.066 3.545 16.171", "H 4.603 0.879 6.500", "H 6.142 3.544 6.500", "H 1.525 0.878 6.500", "H 3.064 3.544 6.500", "C 3.067 1.769 18.684", "Si 4.606 0.880 18.057", "C 4.606 4.434 18.684", "Si 6.145 3.545 18.056", "C 6.145 1.769 18.684", "Si 1.528 0.880 18.056", "C 7.683 4.434 18.684", "Si 3.067 3.545 18.057", "Si 9.224 5.324 25.614", "C 9.223 5.323 23.723", "Si 4.607 0.881 23.095", "C 4.606 0.881 21.210", "Si 3.068 1.769 20.576", "C 4.610 0.883 31.307", "Si 3.072 1.772 30.651", "C 3.070 1.770 28.759", "Si 4.608 0.882 28.135", "C 4.608 0.882 26.249", "Ti 7.701 2.667 32.985", "C 3.080 1.777 34.070", "Ti 6.160 3.555 35.390", "C 7.698 2.666 36.597", "Ti 4.620 4.443 37.843", "Si 7.685 2.658 25.614", "C 7.685 2.658 23.723", "Si 6.146 3.546 23.095", "C 6.145 3.546 21.210", "Si 4.606 4.434 20.576", "C 6.149 3.548 31.307", "Si 4.611 4.437 30.651", "C 4.608 4.436 28.759", "Si 6.147 3.547 28.135", "C 6.147 3.547 26.249", "Ti 9.239 5.333 32.985", "C 4.619 4.442 34.070", "Ti 4.621 0.890 35.390", "C 9.237 5.331 36.598", "Ti 3.081 1.778 37.843", "Si 6.146 5.324 25.614", "C 6.146 5.323 23.723", "Si 1.529 0.881 23.095", "C 1.529 0.881 21.210", "Si 6.145 1.769 20.576", "C 1.532 0.883 31.308", "Si 6.150 1.772 30.651", "C 6.147 1.770 28.759", "Si 1.531 0.882 28.135", "C 1.530 0.882 26.249", "Ti 4.623 2.668 32.985", "C 6.158 1.777 34.070", "Ti 3.082 3.555 35.390", "C 4.620 2.666 36.597", "Ti 7.697 4.443 37.843", "Si 4.608 2.658 25.614", "C 4.607 2.658 23.723", "Si 3.068 3.546 23.095", "C 3.068 3.546 21.210", "Si 7.684 4.434 20.576", "C 3.071 3.548 31.308", "Si 7.689 4.437 30.651", "C 7.686 4.436 28.759", "Si 3.070 3.547 28.135", "C 3.069 3.547 26.249", "Ti 6.162 5.333 32.985", "C 7.697 4.442 34.070", "Ti 1.543 0.890 35.390", "C 6.159 5.331 36.597", "Ti 6.159 1.778 37.843", "C 1.540 0.888 39.093", "Ti 4.616 2.664 40.321", "C 3.079 3.554 39.093", "Ti 6.155 5.329 40.321", "C 4.618 0.888 39.093", "Ti 7.694 2.664 40.321", "C 6.157 3.554 39.093", "Ti 9.232 5.329 40.321", "C 6.152 1.774 41.585", "Ti 3.070 3.548 42.807", "C 4.608 2.660 44.081", "Ti 7.678 4.432 45.299", "C 3.065 3.546 46.578", "Ti 6.136 5.319 47.799", "C 7.675 4.431 49.044", "C 7.691 4.440 41.585", "Ti 1.531 0.883 42.807", "C 6.147 5.325 44.081", "Ti 6.139 1.767 45.299", "C 1.526 0.881 46.578", "Ti 4.597 2.654 47.799", "C 6.136 1.766 49.044", "C 3.075 1.774 41.585", "Ti 6.147 3.548 42.807", "C 7.685 2.660 44.081", "Ti 4.600 4.432 45.299", "C 6.142 3.546 46.578", "Ti 9.214 5.319 47.799", "C 4.597 4.431 49.044", "C 4.614 4.440 41.585", "Ti 4.608 0.883 42.807", "C 9.224 5.325 44.081", "Ti 3.061 1.767 45.299", "C 4.604 0.881 46.577", "Ti 7.675 2.654 47.799", "C 3.059 1.766 49.044"], "doped": ["Si 9.225 5.324 15.349", "C 9.223 5.323 13.457", "Si 4.606 0.881 12.829", "C 4.605 0.880 10.943", "Si 3.066 1.768 10.308", "C 3.064 1.767 8.414", "Si 4.603 0.878 7.799", "C 4.608 0.882 15.983", "Si 7.686 2.659 15.349", "C 7.684 2.658 13.457", "Si 6.145 3.546 12.829", "C 6.144 3.545 10.943", "Si 4.605 4.433 10.308", "C 4.603 4.432 8.414", "Si 6.142 3.544 7.799", "C 6.147 3.548 15.984", "Si 6.147 5.324 15.349", "C 6.145 5.323 13.457", "Si 1.529 0.881 12.829", "C 1.527 0.880 10.943", "Si 6.143 1.768 10.308", "C 6.142 1.767 8.414", "Si 1.525 0.878 7.798", "C 1.531 0.882 15.984", "Si 4.608 2.659 15.349", "C 4.606 2.658 13.457", "Si 3.067 3.546 12.829", "C 3.066 3.545 10.943", "Si 7.682 4.433 10.308", "C 7.681 4.432 8.414", "Si 3.064 3.543 7.799", "C 3.070 3.548 15.984", "H 4.603 0.879 6.310", "H 6.142 3.544 6.310", "H 1.525 0.879 6.310", "H 3.064 3.544 6.310", "C 3.072 1.772 18.497", "Si 4.610 0.883 17.868", "C 4.610 4.437 18.498", "Si 6.149 3.549 17.869", "C 6.149 1.772 18.497", "Si 1.533 0.883 17.869", "C 7.688 4.438 18.497", "Si 3.071 3.549 17.869", "Si 9.260 5.318 25.417", "C 9.237 5.322 23.534", "Si 4.612 0.885 22.917", "C 4.612 0.885 21.029", "Si 3.073 1.773 20.388", "C 4.623 0.892 31.180", "Si 3.066 1.792 30.646", "C 2.973 1.848 28.716", "Sb 4.622 0.891 28.006", "C 4.620 0.890 25.932", "Ti 7.702 2.670 33.010", "C 3.087 1.781 34.065", "Ti 6.165 3.559 35.395", "C 7.702 2.670 36.600", "Ti 4.625 4.447 37.845", "Si 7.696 2.665 25.455", "C 7.690 2.662 23.553", "Si 6.153 3.550 22.905", "C 6.152 3.549 21.023", "Si 4.612 4.438 20.389", "C 6.155 3.561 31.252", "Si 4.624 4.446 30.610", "C 4.625 4.446 28.662", "Si 6.155 3.563 28.017", "C 6.160 3.554 26.107", "Ti 9.248 5.330 33.000", "C 4.625 4.447 34.071", "Ti 4.626 0.894 35.391", "C 9.241 5.335 36.599", "Ti 3.086 1.781 37.844", "Si 6.132 5.317 25.420", "C 6.143 5.323 23.536", "Si 1.535 0.887 22.905", "C 1.535 0.886 21.023", "Si 6.150 1.773 20.388", "C 1.546 0.883 31.252", "Si 6.181 1.791 30.645", "C 6.276 1.846 28.716", "Si 1.547 0.883 28.017", "C 1.543 0.891 26.107", "Ti 4.624 2.678 33.000", "C 6.163 1.781 34.065", "Ti 3.088 3.559 35.395", "C 4.624 2.669 36.599", "Ti 7.702 4.447 37.844", "Si 4.619 2.694 25.417", "C 4.612 2.672 23.534", "Si 3.072 3.549 22.904", "C 3.071 3.549 21.022", "Si 7.689 4.439 20.388", "C 3.092 3.562 31.255", "Si 7.702 4.424 30.646", "C 7.704 4.315 28.716", "Si 3.094 3.562 28.017", "C 3.081 3.555 26.107", "Ti 6.156 5.331 33.001", "C 7.702 4.447 34.065", "Ti 1.549 0.893 35.395", "C 6.164 5.335 36.599", "Ti 6.163 1.781 37.844", "C 1.544 0.891 39.094", "Ti 4.619 2.667 40.320", "C 3.083 3.557 39.095", "Ti 6.158 5.332 40.320", "C 4.622 0.891 39.094", "Ti 7.697 2.667 40.321", "C 6.161 3.557 39.094", "Ti 9.236 5.332 40.320", "C 6.155 1.777 41.587", "Ti 3.072 3.550 42.806", "C 4.609 2.661 44.082", "Ti 7.679 4.433 45.299", "C 3.065 3.547 46.578", "Ti 6.136 5.320 47.799", "C 7.675 4.431 49.044", "C 7.694 4.442 41.587", "Ti 1.533 0.885 42.806", "C 6.148 5.327 44.082", "Ti 6.140 1.768 45.298", "C 1.527 0.881 46.578", "Ti 4.597 2.654 47.799", "C 6.136 1.766 49.044", "C 3.077 1.777 41.587", "Ti 6.149 3.550 42.806", "C 7.687 2.661 44.082", "Ti 4.601 4.433 45.299", "C 6.143 3.547 46.578", "Ti 9.214 5.320 47.799", "C 4.597 4.431 49.044", "C 4.616 4.442 41.587", "Ti 4.611 0.885 42.806", "C 9.226 5.327 44.082", "Ti 3.062 1.768 45.298", "C 4.604 0.881 46.578", "Ti 7.675 2.654 47.799", "C 3.059 1.766 49.044"]}, "notes_on_the_results": {"warnings": ["In r²SCAN a site in the second atomic layer of 4H-SiC is only 0.01 eV over the interface's lowest and gives a shift of −0.60 eV, so the shift hangs on which is taken.", "In r²SCAN the Fermi level of the doped cell lies at or past a band edge of 4H-SiC. Carriers then limit the shift, which depends on the method's gap and the slab's thickness.", "In HSE06 the Fermi level of the doped cell lies at or past a band edge of 4H-SiC. Carriers then limit the shift, which depends on the method's gap and the slab's thickness.", "The clean cell has a built-in field, so its band edges are followed to the boundary, and in r²SCAN its barriers change by 0.02 eV for each Å by which that is placed differently."]}, "run_times": ["r²SCAN relaxation in our DFT code, 17 runs (140 atoms): 132 to 445 s each on 16 vCPUs (AMD EPYC, Intel Xeon).", "search of the dopant's sites with the learned potential PET-MAD (140 atoms): 321 s on 16 vCPUs (AMD EPYC).", "r²SCAN single point in our DFT code, 18 runs (2 to 140 atoms): 7 to 918 s each on 16 vCPUs (AMD EPYC).", "r²SCAN single point in our DFT code, 2 runs (140 atoms): 5,496 to 6,388 s each on 16 vCPUs (AMD EPYC).", "HSE06 single point in our DFT code, 8 runs (140 atoms): 245 to 471 s each on 32 vCPUs (AMD EPYC).", "r²SCAN relaxation in our DFT code, 3 runs (560 atoms): 181 to 750 s each on 32 vCPUs (AMD EPYC).", "r²SCAN single point in our DFT code, 2 runs (560 atoms): 313 to 868 s each on 32 vCPUs (AMD EPYC).", "run in our DFT code that needed a larger machine (560 atoms): 883 s on 32 vCPUs (AMD EPYC).", "r²SCAN single point in our DFT code (560 atoms): 771 s on 60 vCPUs (Intel Xeon).", "r²SCAN band edges of a bulk crystal in our DFT code, 2 runs (8 atoms): 7 s each on 16 vCPUs (AMD EPYC).", "HSE06 band edges of a bulk crystal in our DFT code (8 atoms): 13 s on 16 vCPUs (AMD EPYC)."]}